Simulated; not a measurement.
{"formula": "Ag2HfF7", "space_group": "C2/c", "property": "electric field gradients and quadrupole couplings", "method": {"name": "r²SCAN", "program": "dft", "known_error": "In our tests on 74 crystals, none a known magnet or with a U, 83 quadrupole couplings lay typically 10% from the measured ones, but small ones can be far off, and in four salts with nearly degenerate d orbitals Fe's Mössbauer splittings were mostly 1.6 to 3 times too large."}, "notes": ["The gradients are for atoms at rest. Vzz is the tensor's principal value of largest size. A coupling is the size of eQVzz/h, for the isotope's tabulated quadrupole moment Q (Stone, IAEA, INDC(NDS)-0833, 2021). A site's number counts its element's sites in the structure's order.", "Spin–orbit coupling is left out, which can move the gradients at and beside Hf. In our tests it moved some heavy elements' by next to nothing, and Bi's in Bi₂Se₃ by over half.", "The gradients are those of the magnetic state, whose order, uneven filling of the orbitals or slight distortion can give a site a gradient or an asymmetry that the structure's symmetry forbids. Where it makes a site's atoms differ, the largest is given. An NQR line leaves out the hyperfine field of that order, which would split it.", "The remaining notes are on the crystal's structure and ground state.", "r²SCAN can choose the wrong magnetic order, or give one to a crystal that really has none."], "caution": "Some of these results are doubtful; see the notes after them.", "structure": {"cell": {"a": 11.885, "b": 6.285, "c": 7.378, "beta": 120.18}, "sites": [["Ag", "8f", 0.1643, -0.0049, 0.2274], ["Hf", "4e", 0, 0.5054, 0.25], ["F", "4e", 0, 0.884, 0.25], ["F", "8f", 0.0753, 0.3588, 0.054], ["F", "8f", 0.1214, 0.2628, 0.4203], ["F", "8f", 0.1837, 0.3696, 0.8267]], "relaxed_in": "r²SCAN", "starting_structure": "a calculated one from the Alexandria database"}, "values": {"sites": {"Ag": {"Vzz_1e21_V_per_m2": 6.85, "asymmetry": 0.24}, "Hf": {"Vzz_1e21_V_per_m2": -15.3, "asymmetry": 0.43, "Vzz_axis": "at 49° to its shortest bond (to F)", "isotope": "177Hf", "quadrupole_coupling_size_MHz": 1245, "highest_NQR_line_MHz": 262}, "F1": {"Vzz_1e21_V_per_m2": 14.0, "asymmetry": 0.62}, "F2": {"Vzz_1e21_V_per_m2": -5.74, "asymmetry": 0.94}, "F3": {"Vzz_1e21_V_per_m2": 6.43, "asymmetry": 0.68}, "F4": {"Vzz_1e21_V_per_m2": 6.98, "asymmetry": 0.86}}}, "ground_state": {"method": "r²SCAN", "program": "dft", "energy_above_hull_meV_per_atom": 18, "magnetic_order": "ferromagnetic", "kind_of_order_is_decided_in_this_method": false}, "notes_on_the_results": {"notes": ["Where the asymmetry is near 1, Vzz's sign and axis say little.", "The remaining notes are on the crystal's structure and ground state.", "The crystal's relaxation moved far from the starting structure.", "The magnetic order is undecided, since the lowest states are too close to rank with confidence.", "The gap depends on the order: in r²SCAN and on the same k-points, another state, with opposed spins and no net moment, has a gap that is 0.12 eV wider.", "Without a U, the gap in r²SCAN of a compound with moments on an open d shell can be several times too narrow."]}, "run_times": {"this_property": ["r²SCAN single point with electric field gradients (20 atoms, 180 k-points, spin-polarised): 37 s on 16 vCPUs (AMD EPYC)."]}}